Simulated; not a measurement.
{"formula": "La2FeAl", "space_group": "Cm", "property": "magnetic ground state among collinear orders", "method": {"name": "r²SCAN", "program": "dft", "known_error": "On metals of V to Ni other than oxides and halides in our tests, it told rightly whether a magnet has a net moment or is an antiferromagnet in 82 of 96, made strong magnets' net moments 14% too large on average, and gave moments to 13 of 22 that have no magnetic order. Its competing phases and elements may have used any of our builds. Put on one zero, their energies agreed within 0.13 meV per atom in nine of ten, but about one magnetic run in fifty ended in another state."}, "notes": ["The moments are spins alone, and a site's is that within a sphere whose radius is about 0.4 of its atom's shortest bond.", "A label such as La1 counts that element's sites, in the structure's order.", "The polarisation is averaged over about 0.1 eV.", "Moments that are too large can reverse the polarisation's sign, as they do in iron.", "r²SCAN puts the magnetic metals Cr, Fe and Co too low in energy beside many of their compounds, so one that has been made can seem unstable, most of all where that element is among its competing phases.", "In our tests r²SCAN made most magnetic metals' net moments too large, a few by over half. A weak moment can be several times too large, and even a large one may not be real."], "caution": "Some of these results are doubtful; see the notes after them.", "values": {"magnetic_order": "ferromagnetic", "kind_of_order_is_decided_in_this_method": false, "net_moment_μB_per_formula_unit": 1.32, "magnetisation_T": 0.14, "site_moments_μB": {"La1": -0.1, "La2": -0.07, "Fe": 1.68, "Al": -0.06}, "spin_polarisation_at_fermi_level_percent": 29, "list_of_orders": [{"order": "parallel spins", "energy_meV_per_magnetic_atom": 0}, {"order": "spins opposed in none of the Fe–Fe pairs at 3.63 Å, all at 4.54 Å and all at 7.72 Å", "energy_meV_per_magnetic_atom": 9.7}, {"order": "spins opposed in none of the Fe–Fe pairs at 3.63 Å, none at 4.54 Å and half at 7.72 Å", "energy_meV_per_magnetic_atom": 15.5}, {"order": "spins opposed in none of the Fe–Fe pairs at 3.63 Å, all at 4.54 Å and none at 7.72 Å", "energy_meV_per_magnetic_atom": 15.5}, {"order": "spins opposed in all of the Fe–Fe pairs at 3.63 Å, half at 4.54 Å and all at 7.72 Å", "energy_meV_per_magnetic_atom": 141}]}, "structure": {"cell": {"a": 8.334, "b": 3.625, "c": 7.726, "beta": 106.78}, "sites": [["La", "2a", 0, 0, 0], ["La", "2a", 0.1466, 0, 0.5516], ["Fe", "2a", 0.4744, 0, 0.2713], ["Al", "2a", 0.7743, 0, 0.2785]], "relaxed_in": "r²SCAN", "starting_structure": "a calculated one from the Alexandria database"}, "ground_state": {"method": "r²SCAN", "program": "dft", "energy_above_hull_meV_per_atom": 230}, "notes_on_the_results": {"notes": ["By their coarse meshes of k-points, the list's energies can be several meV off.", "The magnetic order is undecided, since the lowest states are too close to rank with confidence. One of them has opposed spins and no net moment, and the values are for another.", "This is the lowest state found from 14 collinear starts. The list's distances and energies, per Fe, are from rougher runs with fewer k-points, on the structure relaxed from parallel spins. With the two compared states relaxed and with the full k-points, the best other state lies 0.5 meV per Fe higher. The list leaves out further states, from +23 up.", "The best other state, which lay at +9.7 meV per Fe in the rougher runs, has relaxed into a structure that differs from the ground state's by a strain of up to 2.6% and shifts of up to 0.05 Å. A start with parallel spins that is relaxed from there reaches no clearly lower form."]}}